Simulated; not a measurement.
{"conductor": "RhAl (CsCl type)", "grain_boundary": "asymmetric 44.4° boundary (1 -11 5)/(-1 -1 1) (Σ21)", "series": ["Asymmetric high-angle grain boundaries in RhAl (CsCl type)", "The asymmetric 44.4° boundary (1 -11 5)/(-1 -1 1) (Σ21) in cubic conductors"], "method_of_the_energies": "Plane-wave PAW DFT in our DFT code, at 0 K, without vibrations or spin–orbit coupling. The periodic cell has 250 atoms, and two boundaries about 16 Å apart, which an inversion makes alike. r²SCAN relaxed its atoms (to 0.015 eV/Å, on a coarser mesh, and without the program's test for saddles) and its third vector. The energies are single points on a mesh of 18 k-points in the whole zone, in a single layer along the normal, with a Gaussian smearing of 0.15 eV extrapolated to none, and with the search for lower electronic states on. Those in PBEsol and RPBE are on r²SCAN's structures, scaled evenly to each method's own bulk volume. The plane waves fade out smoothly around 450 eV in r²SCAN, 450 eV in PBEsol and 450 eV in RPBE. The boundary's energy is the excess over the perfect crystal, on the same k-points in the plane, so that much of their error cancels.", "method_of_the_resistance": "Landauer transmission at zero bias between two semi-infinite perfect crystals, from plane-wave PAW DFT in our DFT code, in r²SCAN, PBEsol and LAK (the meta-GGA of Lebeda, Aschebrock and Kümmel), all on one structure. The junction's potential comes from a slab of 370 atoms, with about 15 Å or more of each crystal, k-points that span 38 Å or more, a Gaussian smearing of 0.1 eV and no search for lower electronic states. Each crystal's potential comes from a bulk run of its own. The plane waves fade out smoothly around 450 eV in r²SCAN, 360 eV in PBEsol and 570 eV in LAK. The conductance per area, G, is averaged over the electrons' energies at 300 K, with the atoms at rest, and is summed over 58 inequivalent k-points in r²SCAN, on a fixed mesh of 14×8. With G₁ and G₂ the perfect crystals' ballistic conductances, the specific resistance is 1/G − (1/G₁ + 1/G₂)/2, a formula that takes the arriving electrons' directions to be randomised. 1 fΩ m² is 10⁻¹⁵ Ω m². The junction is one boundary of the periodic cell, cut midway to the next on each side, and not relaxed again. The program's second, refined self-consistent run was left out.", "structure_found_by": "Learned potentials only proposed the structures. 4 independent searches, and one more from their best, made 16,374 trials on the learned NEP89 and PET-MAD-XS, many with annealing, that varied the grains' slide and the boundary's number of atoms, and exchanged unlike atoms, at the crystal's own composition. The learned PET-MAD ranked the best, and another learned potential annealed the lowest again. r²SCAN relaxed 11 candidates, and this is the lowest that ended soundly, as the relaxation's mesh ranked them. No larger repeat was tried, and the search kept the boundary to a layer about 10 Å thick.", "tests": "These tests began from our usual meshes, which have a single layer of k-points along the normal. We tested one randomly drawn high-angle boundary in each of nine conductors, in r²SCAN. Grains about 1.7 times as thick changed the energy by at most 3%. Outside MoSi2, they changed the resistance by 4% in Cu and by under 2% in the rest. In six, 18 Å of each crystal in place of 11, and a finer sum over k-points, each changed the resistance by under 1%. MoSi2's changed by 7% with a longer slab and by 2% with a finer sum. Searches twice as long, from other seeds, changed the energy by at most 1.9% for eight boundaries in elemental metals and eight in compounds, but two of their resistances by 5 and 9%. For one boundary each in CoAl, RhAl, IrAl, NiSi and NiSi2, 22 Å of each crystal in place of 15 changed the resistance by at most 0.4%, though a crystal's potential had strayed by up to 0.5 eV. On 15 ordered grain boundaries in 11 conductors, 25 Å of each crystal in the slab changed the resistance by at most 0.5%. As a second code, SIESTA with TBtrans repeated 21 of our smaller general boundaries and faults in PBEsol, on the same structures and by the same formula. Of those, 9 had guests, and all were drawn at random. Our DFT code's whole resistance differed from SIESTA's by a median 0.9%, and by at most 19%.", "lab_check": "We found no usable measurement of the resistance of a boundary or fault in such a compound. On elemental metals' clean boundaries this method missed its lab check, as in earlier studies, since real polycrystals resisted up to several times as much. These energies haven't been compared with measurements.", "geometry": {"chosen": "At random, from the boundaries with unlike planes on the two sides that fit a small periodic cell, are turned by over 15° and lie over 10° from a symmetric one, leaving out those near Σ3 to Σ11. It stands for a general boundary, but isn't a draw from a real film's.", "lower grain": {"plane": "(1 -11 5)", "along_x": "[-1 -1 -2]"}, "upper grain": {"plane": "(-1 -1 1)", "along_x": "[-1 -1 -2]"}, "disorientation_deg": 44.4, "that_smallest_equivalent_rotation's_axis_from_the_boundary's_normal_deg": 90, "sigma": 21, "largest_strain_of_either_grain_in_the_plane_percent": 0.0, "r²SCAN_lattice_constants_A": [2.979, 2.979, 2.979]}, "doubts": ["Some of these results are doubtful; see the notes after them."], "energy_J_m2": {"r²SCAN": 1.7, "PBEsol": 1.64, "RPBE": 1.43}, "resistance": {"r²SCAN": {"specific_resistance_fOhm_m2": 3.55, "conductance_per_fOhm_m2": 0.1698, "perfect_crystal's_ballistic_conductance_per_fOhm_m2": {"lower grain": 0.439, "upper grain": 0.417}, "percent_of_channels_reflected": {"lower grain": 61.3, "upper grain": 59.3}, "percent_that_must_reflect_for_want_of_a_channel_at_the_same_wavevector_of_this_cell": {"lower grain": 8.0, "upper grain": 3.0}, "change_in_the_resistance_on_every_other_k_point_percent": 0.5}, "PBEsol": {"specific_resistance_fOhm_m2": 3.41, "conductance_per_fOhm_m2": 0.1754, "perfect_crystal's_ballistic_conductance_per_fOhm_m2": {"lower grain": 0.448, "upper grain": 0.426}, "percent_of_channels_reflected": {"lower grain": 60.9, "upper grain": 58.8}, "percent_that_must_reflect_for_want_of_a_channel_at_the_same_wavevector_of_this_cell": {"lower grain": 8.0, "upper grain": 4.0}, "change_in_the_resistance_on_every_other_k_point_percent": 0.5}, "LAK": {"specific_resistance_fOhm_m2": 3.82, "conductance_per_fOhm_m2": 0.1605, "perfect_crystal's_ballistic_conductance_per_fOhm_m2": {"lower grain": 0.426, "upper grain": 0.404}, "percent_of_channels_reflected": {"lower grain": 62.3, "upper grain": 60.3}, "percent_that_must_reflect_for_want_of_a_channel_at_the_same_wavevector_of_this_cell": {"lower grain": 9.0, "upper grain": 4.0}, "change_in_the_resistance_on_every_other_k_point_percent": -0.2}}, "its_range_across_methods_as_percent_of_their_mean": 11.4, "resistivity_that_one_such_boundary_across_a_line_every_10_nm_would_add_uOhm_cm": {"r²SCAN": 35.5, "PBEsol": 34.1, "LAK": 38.2}, "resistance_over_that_of_a_wall_that_scatters_every_electron_at_random": {"r²SCAN": 1.5, "PBEsol": 1.5, "LAK": 1.6}, "copper_by_the_same_methods": {"of": "the same boundary", "specific_resistance_fOhm_m2": {"r²SCAN": 0.205, "PBEsol": 0.205, "LAK": 0.212}, "this_one's_over_that": {"r²SCAN": 17, "PBEsol": 17, "LAK": 18}}, "another_form_of_this_boundary": {"about": "In r²SCAN, the next form, as the relaxation's mesh ranked them.", "energy_J_m2": 1.72, "specific_resistance_fOhm_m2": 3.64}, "the_boundary": {"about": "In r²SCAN, against the perfect crystal with as many atoms. An atom is disturbed if its dozen or so nearest neighbours lie, as a root mean square, over 0.26 Å from their places on either side, where one of the wrong element counts as missing.", "repeat's_area_A2": 107.6, "excess_volume_A3_per_A2": 0.42, "disturbed_atoms_per_nm2": 40.9, "thickness_of_their_layer_A": 7.2, "change_in_pairs_within_2.78_A_per_nm2": {"Al–Al": 6.5, "Al–Rh": -31.6, "Rh–Rh": 2.8}, "shortest_distances_A": {"Al–Al": {"here": 2.51, "in_the_bulk": 2.98}, "Al–Rh": {"here": 2.31, "in_the_bulk": 2.58}, "Rh–Rh": {"here": 2.66, "in_the_bulk": 2.98}}, "roomiest_hole's_distance_to_its_atoms_A": {"here": 2.22, "in_the_bulk": 1.67}}, "structure": {"repeat_in_the_plane_A": [[7.2959, 0.0, 0.0], [3.648, 14.743, 0.0]], "lower_crystal": {"fills_the_heights_below_A": -0.061, "vectors_A": [[-7.2959, 0.0, 0.0], [3.6479, -14.743, 0.0], [-1.216, 2.7079, 0.2457]], "atoms_A": [["Rh", 7.904, 6.77, 0.614], ["Al", 5.472, 7.371, 0.0]]}, "atoms_between_A": [["Al", 5.472, 7.372, 0.0], ["Rh", 3.039, 1.355, 0.116], ["Al", 4.269, 10.074, 0.262], ["Rh", 1.812, 4.062, 0.338], ["Al", 10.346, 12.785, 0.503], ["Rh", 7.899, 6.772, 0.597], ["Al", 5.472, 0.75, 0.736], ["Rh", 6.7, 9.478, 0.868], ["Al", 4.251, 3.466, 0.972], ["Rh", 5.489, 12.182, 1.123], ["Al", 3.039, 6.177, 1.228], ["Rh", 0.61, 0.146, 1.34], ["Al", 9.134, 8.879, 1.495], ["Rh", 6.676, 2.861, 1.567], ["Al", 7.922, 11.579, 1.746], ["Rh", 5.471, 5.578, 1.834], ["Al", 6.699, 14.285, 1.979], ["Rh", 4.275, 8.281, 2.107], ["Al", 1.824, 2.251, 2.189], ["Rh", 3.071, 10.982, 2.356], ["Al", 7.905, 4.976, 2.435], ["Rh", 9.13, 13.678, 2.574], ["Al", 6.709, 7.69, 2.72], ["Rh", 4.259, 1.659, 2.811], ["Al", 5.506, 10.379, 2.988], ["Rh", 3.026, 4.372, 3.024], ["Al", 4.289, 13.074, 3.212], ["Rh", 1.833, 7.083, 3.294], ["Al", 6.684, 1.05, 3.441], ["Rh", 7.937, 9.787, 3.577], ["Al", 5.444, 3.792, 3.687], ["Rh", 6.717, 12.471, 3.834], ["Al", 4.274, 6.475, 3.966], ["Rh", 1.833, 0.446, 4.019], ["Rh", 7.889, 3.157, 4.215], ["Al", 3.072, 9.202, 4.233], ["Al", 9.171, 11.849, 4.469], ["Rh", 6.725, 5.889, 4.518], ["Al", 7.914, 14.574, 4.681], ["Rh", 5.54, 8.598, 4.813], ["Al", 3.033, 2.584, 4.889], ["Rh", 4.326, 11.274, 5.095], ["Al", 1.867, 5.29, 5.165], ["Rh", 10.373, 13.973, 5.232], ["Al", 7.972, 8.027, 5.493], ["Rh", 5.443, 1.971, 5.505], ["Rh", 4.258, 4.669, 5.777], ["Al", 6.739, 10.651, 5.802], ["Al", 5.527, 13.356, 5.943], ["Rh", 3.124, 7.415, 5.967], ["Al", 0.592, 1.382, 6.123], ["Al", 6.647, 4.039, 6.242], ["Rh", 9.183, 10.097, 6.33], ["Rh", 7.975, 12.747, 6.496], ["Al", 5.652, 6.784, 6.628], ["Rh", 3.068, 0.794, 6.715], ["Rh", 1.748, 3.418, 6.87], ["Al", 4.315, 9.421, 7.001], ["Al", 3.19, 12.091, 7.219], ["Rh", 8.139, 6.25, 7.24], ["Al", 5.512, 0.127, 7.243], ["Rh", 6.798, 8.912, 7.62], ["Al", 4.115, 2.894, 7.795], ["Rh", 4.339, 14.363, 7.866], ["Rh", 5.595, 11.569, 7.964], ["Al", 3.506, 6.407, 8.153], ["Rh", 6.539, 2.156, 8.242], ["Al", 6.794, 13.753, 8.417], ["Al", 7.347, 4.419, 8.621], ["Rh", 2.41, 8.716, 8.747], ["Al", 8.159, 10.845, 8.903], ["Al", 1.709, 1.79, 9.005], ["Rh", 9.345, 13.177, 9.054], ["Rh", 5.992, 6.607, 9.084], ["Rh", 2.451, 4.502, 9.191], ["Al", 4.838, 8.836, 9.591], ["Al", 8.46, 6.739, 9.75], ["Al", 4.865, 0.678, 9.793], ["Al", 4.616, 13.0, 9.845], ["Al", 4.859, 4.586, 9.912], ["Rh", 3.505, 10.904, 10.475], ["Rh", 7.245, 8.863, 10.532], ["Rh", 7.247, 0.467, 10.616], ["Rh", 7.129, 12.985, 10.677], ["Rh", 3.585, 6.729, 10.698], ["Rh", 3.574, 2.516, 10.71], ["Rh", 7.225, 4.668, 10.918], ["Al", 5.956, 10.903, 11.288], ["Al", 2.337, 8.85, 11.347], ["Al", 2.356, 0.406, 11.416], ["Al", 6.048, 2.532, 11.448], ["Al", 9.611, 13.045, 11.486], ["Al", 6.024, 6.777, 11.547], ["Al", 2.368, 4.628, 11.616], ["Rh", 4.781, 8.855, 12.291], ["Rh", 8.412, 10.933, 12.301], ["Rh", 4.756, 13.037, 12.338], ["Rh", 4.771, 0.423, 12.359], ["Rh", 8.463, 6.768, 12.41], ["Rh", 1.131, 2.521, 12.415], ["Rh", 4.793, 4.632, 12.463], ["Al", 3.535, 10.937, 13.067], ["Al", 7.218, 8.864, 13.118], ["Al", 7.214, 0.424, 13.16], ["Al", 7.202, 13.043, 13.177], ["Al", 3.56, 2.518, 13.225], ["Al", 3.581, 6.747, 13.23], ["Al", 7.234, 4.627, 13.347], ["Rh", 5.972, 10.945, 14.003], ["Rh", 2.364, 8.846, 14.037], ["Rh", 9.641, 13.064, 14.04], ["Rh", 2.348, 0.403, 14.066], ["Rh", 6.009, 6.756, 14.106], ["Rh", 5.987, 2.519, 14.108], ["Rh", 2.362, 4.634, 14.151], ["Al", 8.414, 10.946, 14.826], ["Al", 4.776, 8.85, 14.872], ["Al", 4.774, 13.056, 14.893], ["Al", 4.779, 0.42, 14.918], ["Al", 1.135, 2.514, 14.926], ["Al", 8.442, 6.748, 14.951], ["Al", 4.795, 4.634, 14.992], ["Rh", 3.553, 10.953, 15.7], ["Rh", 7.207, 8.849, 15.739], ["Rh", 7.216, 13.054, 15.744], ["Rh", 7.213, 0.42, 15.776], ["Rh", 3.562, 2.529, 15.809], ["Rh", 3.571, 6.735, 15.813], ["Rh", 7.226, 4.63, 15.852]], "upper_crystal": {"fills_the_heights_above_A": 16.206, "vectors_A": [[-3.648, -2.1061, 0.0], [0.0, -4.2123, 0.0], [1.216, 2.1061, 1.7197]], "atoms_A": [["Rh", -0.083, 0.42, 15.776], ["Al", -2.515, 0.42, 14.916]]}}, "notes_on_the_results": {"doubts": ["In r²SCAN, PBEsol and LAK: a crystal's potential in the slab strays from its bulk's by over 0.15 eV somewhere, so the slab may be too short."]}, "run_times": ["r²SCAN relaxation of the bulk, in our DFT code (2 atoms): 7 s on 16 vCPUs (AMD EPYC).", "search for the boundary's low forms, on the learned potentials NEP89, PET-MAD-XS and PET-MAD, 5 runs: 6,040 to 6,128 s each on 32 vCPUs (AMD EPYC, Intel Xeon).", "anneals by molecular dynamics, and relaxations with a learned potential, and not DFT, 3 runs (248 to 264 atoms): 580 to 750 s each on one shared H100.", "r²SCAN relaxation of a form of the boundary, in our DFT code, 11 runs (242 to 264 atoms): 151 to 601 s each on 16 vCPUs (AMD EPYC, AMD EPYC 9755, Intel Xeon).", "r²SCAN single points of the grains' perfect crystals, in our DFT code (2 atoms): 8 s on 16 vCPUs (AMD EPYC).", "r²SCAN single point of the bicrystal, in our DFT code, 2 runs (242 to 250 atoms): 62 to 67 s each on one H100.", "r²SCAN single points of the grains' perfect crystals, in our DFT code (2 atoms): 12 s on one H100.", "PBEsol relaxation of the bulk, in our DFT code (2 atoms): 8 s on one H200.", "PBEsol single point of the bicrystal, in our DFT code (250 atoms): 41 s on one H100.", "PBEsol single points of the grains' perfect crystals, in our DFT code (2 atoms): 12 s on one H100.", "RPBE relaxation of the bulk, in our DFT code (2 atoms): 7 s on one H200.", "RPBE single point of the bicrystal, in our DFT code (250 atoms): 52 s on one H100.", "RPBE single points of the grains' perfect crystals, in our DFT code (2 atoms): 15 s on one H100.", "r²SCAN transmission in our DFT code, 2 runs (366 to 370 atoms): 213 to 230 s each on one H100.", "PBEsol transmission in our DFT code (370 atoms): 181 s on one H100.", "LAK transmission in our DFT code (370 atoms): 298 s on one H100."]}